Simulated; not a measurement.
{"formula": "Y2Zr2N3", "space_group": "C2/m", "property": "Raman spectrum", "method": {"name": "harmonic modes at Γ, from force constants by perturbation theory in r²SCAN", "program": "The DFT code, with our own scripts for the modes and their symmetries", "known_error": "In our tests on 8 metals, half of 23 measured Raman lines were met within 2.1%, but three were 13 to 15% off."}, "notes": ["Only a few kinds of bond are examined in naming a mode's motion, so it may also stretch others.", "The lines' areas aren't calculated.", "The k-points can move a metal's low modes far: in our tests a denser mesh raised one by half in one metal, and made a large imaginary one real in another."], "caution": "Some of these results are doubtful; see the notes after them.", "structure": {"cell": {"a": 11.471, "b": 3.399, "c": 5.756, "beta": 105.05}, "sites": [["Y", "4i", 0.3799, 0, 0.1436], ["Zr", "4i", 0.1407, 0, 0.3518], ["N", "2a", 0, 0, 0], ["N", "4i", 0.2511, 0, 0.742]], "relaxed_in": "r²SCAN", "starting_structure": "a calculated one from the Alexandria database"}, "values": {"lines_allowed_by_symmetry": 9, "strongest_line_cm-1": null, "strongest_line_percent_of_area": null, "strongest_line_efficiency_1e-9_per_cm_per_sr": null, "total_efficiency_1e-9_per_cm_per_sr": null, "lines": [{"frequency_cm-1": 141, "symmetry": "Ag", "kinetic_energy_and_motion": "Zr 57%, Y 42%"}, {"frequency_cm-1": 158, "symmetry": "Bg", "kinetic_energy_and_motion": "Y 89%"}, {"frequency_cm-1": 173, "symmetry": "Ag", "kinetic_energy_and_motion": "Y 73%, Zr 26%"}, {"frequency_cm-1": 193, "symmetry": "Bg", "kinetic_energy_and_motion": "Zr 88%"}, {"frequency_cm-1": 219, "symmetry": "Ag", "kinetic_energy_and_motion": "Y 59%, Zr 41%"}, {"frequency_cm-1": 260, "symmetry": "Ag", "kinetic_energy_and_motion": "Zr 71%, Y 25%"}, {"frequency_cm-1": 415, "symmetry": "Ag", "kinetic_energy_and_motion": "N 97%; stretches Zr–N"}, {"frequency_cm-1": 449, "symmetry": "Bg", "kinetic_energy_and_motion": "N 99%; stretches Zr–N"}, {"frequency_cm-1": 496, "symmetry": "Ag", "kinetic_energy_and_motion": "N 98%; stretches Zr–N"}], "optical_modes_by_where_symmetry_allows_them": {"Raman": "6Ag + 3Bg", "infrared": "3Au + 6Bu"}}, "ground_state": {"method": "r²SCAN", "program": "dft", "energy_above_hull_meV_per_atom": 42, "magnetic_order": "none"}, "notes_on_the_results": {"notes": ["In r²SCAN the crystal has no gap, so any laser would be in resonance.", "A separate calculation of its harmonic spectrum, by frozen waves, found no imaginary mode at its own wavevectors."]}, "run_times": {"this_property": ["r²SCAN DFPT Γ-point phonons with their ground state (7 atoms, 972 k-points): 18 min on 16 vCPUs (Intel Xeon)."]}}